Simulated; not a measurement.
{"step": "CH3N(CH2)CH3* → CH3N(CH)CH3* + H*", "face": "θ-CuAl₂(101)", "about": "Part of a network of reactions for the thermal atomic layer deposition of CuAl2 on itself. The slab was cut from the crystal at rev-vdW-DF2's lattice (a = 6.044, c = 4.870 Å), and is 6.3 Å thick, with its lowest 42% of atoms held and Al and Cu outermost. In rev-vdW-DF2 its surface energy is 20% above that of the lowest face that was tried, (001), at chemical potentials midway between those of the film's equilibria with its two neighbouring solids. In rev-vdW-DF2's tests of this slab with Cl, CO and an adatom, a finer k-mesh than the energies' moved an energy of adsorption by up to 0.03 eV (2.5%), a wider cell (where the site was the same) by 0.01 eV (1.1%), and more held layers by 0.11 eV (10.4%), where the percentages are of those energies' mean size. By rev-vdW-DF2's static energies this ending would take up more Al even at the film's Al-poor limit, so a lone fragment here binds to a face that would probably be partly covered. The film is taken to be this form of the crystal, though it may grow in another, or be amorphous.", "method": "Plane-wave PAW DFT in our DFT code. rev-vdW-DF2 made the structures and vibrations, from starts that learned potentials proposed, and r²SCAN+rVV10, optB88-vdW and RPBE are single points on those structures. optB88-vdW is close kin to rev-vdW-DF2, so their agreement shows little, and RPBE has no dispersion, so it binds large fragments too weakly. A star marks what is adsorbed. Each fragment is alone in its cell on a clean face, where a film that grows is crowded and rough. Energies are electronic, with no zero-point energy unless they say so. The slab is Al48Cu24, with its lowest 30 atoms held, in a cell of 1.41 nm² by 25 Å, with a dipole correction. Its k-mesh is 2×2 shifted for structures and 3×3 shifted for energies, which are extrapolated from a Gaussian smearing of 0.2 eV. Each energy had a search for lower electronic states. rev-vdW-DF2's also tested for a magnet, and the other methods have spin only where it found one. Wavenumbers are with the slab held still, so by the reduced mass the stretch of a bond to one of its atoms is too low, by up to about half where that atom is much the lighter. Reactants and products are each at their lowest found, and apart, from runs that aren't among those timed here. Atoms count as bonded within 1.22 times the sum of their covalent radii plus 0.1 Å, and hollows of different stacking aren't told apart.", "search": "The learned potential PET-MAD began 18 scans and 40 guesses with the bonds half made, and refined the lowest, which it also tried at 24 other places. Another learned potential climbed from 32 copies of the lowest tops. DFT tried 3 of the lowest paths, and a lower one may exist. Moves between sites and conformers are taken to be faster than the step. One calculator jumped between all these structures, which is the likely cause of any warning on its trajectory's energy.", "known_errors": ["Against 15 barriers of small molecules on Ru, Rh, Ir and NiAl, derived from measurements (three are those of functionals that match molecular beams, one of them RPBE), the mean absolute error was 0.41 eV (46% of the mean size) in rev-vdW-DF2, 0.50 (55%) in r²SCAN+rVV10, 0.35 (39%) in optB88-vdW and 0.16 (18%) in RPBE. On average rev-vdW-DF2 put the 7 from the gas 0.56 eV (77%) too low, the 5 splittings on the surface 0.29 eV (31%) too low and the 3 recombinations 0.28 eV (22%) too high. In rev-vdW-DF2, 29 differences between them of over 0.2 eV (0.87 on average) were 58% off, and 86% had the right sign. So rev-vdW-DF2 missed our pass mark (0.2 eV and 25%, with differences under 50% off and 85% right in sign). RPBE met it. Trends between faces are barely tested. No measured case had a halogen, a precursor or a large ligand, or was on Mo or a silicide.", "A random 162 steps were searched again on PET-MAD alone, about three times as hard and from another seed. In rev-vdW-DF2 its top was over 0.1 eV lower (about 14% of a typical barrier) in 24, and that much higher in 11. Only 10 of the lower ones were converged saddles that lead to the products, and those were at most 0.5 eV lower.", "As a test of the program alone, VASP made r²SCAN+rVV10 single points on the same structures for 1099 steps of smaller fragments without spin. Its barriers differed from our DFT code's by a mean 0.004 eV (0.6% of their mean size), and by at most 0.03."], "outcome": "The top is a saddle that was converged on DFT's forces, with a negative curvature along its mode. DFT relaxations from its two sides gave the structures before and after it. Those could stop at 0.05 eV/Å, so either may be a shelf and no true minimum.", "top_above_the_reactants_eV": {"rev-vdW-DF2": 1.12, "r²SCAN+rVV10": 1.16, "optB88-vdW": 1.14, "RPBE": 0.95, "range": "0.21 eV, 19% of their mean size (0.04 eV without RPBE)"}, "reaction_energy_eV": {"rev-vdW-DF2": 0.51, "r²SCAN+rVV10": 0.44, "optB88-vdW": 0.55, "RPBE": 0.63, "range": "0.19 eV, 36% of their mean size (0.11 eV without RPBE)", "signs": "agree"}, "rates": {"about": "By transition-state theory, at kT/h over the highest in free energy of the top and the two sides, with no tunnelling, diffusion or count of equivalent paths. Where two fragments meet, a constant is per site, and is to be multiplied by both coverages. The adsorbate's atoms vibrate harmonically on a rigid slab, with imaginary modes and those under 50 cm⁻¹ raised to that, which understates the entropy of what is loosely bound.", "°C": [200, 300, 400], "forward": {"rev-vdW-DF2_zero_point_change_to_the_top_eV": -0.19, "rev-vdW-DF2_prefactor_over_the_top_at_300_°C_per_s": "1.4e+14", "log10_rate_constant_per_s": {"rev-vdW-DF2": [4.1, 6.0, 7.3], "r²SCAN+rVV10": [3.7, 5.6, 7.0], "optB88-vdW": [3.9, 5.7, 7.1], "RPBE": [5.9, 7.5, 8.6], "range": [2.2, 1.9, 1.6], "range_without_RPBE": [0.4, 0.4, 0.3]}}, "backward": {"rev-vdW-DF2_zero_point_change_to_the_top_eV": -0.04, "rev-vdW-DF2_prefactor_over_the_top_at_300_°C_per_s": "3.1e+14", "log10_rate_constant_per_s": {"rev-vdW-DF2": [8.4, 9.5, 10.3], "r²SCAN+rVV10": [7.2, 8.5, 9.5], "optB88-vdW": [8.5, 9.7, 10.5], "RPBE": [11.4, 12.0, 12.5], "range": [4.2, 3.5, 3.0], "range_without_RPBE": [1.3, 1.2, 1.0]}}}, "in_rev-vdW-DF2": {"apart": {"CH3N(CH2)CH3*": "C to 1 Al; N to 1 Cu", "CH3N(CH)CH3*": "C to 1 Al and 1 Cu; N to 1 Al", "H*": "H to 1 Al and 1 Cu"}, "along_the_path": {"before": {"eV_against_the_top_on_the_structures_mesh": -0.52, "parting_C1–H2_Å": 1.15, "bonded": "C to 1 Al"}, "top": {"eV_against_the_top_on_the_structures_mesh": 0.0, "parting_C1–H2_Å": 1.76, "bonded": "C to 1 Al; H to 1 Al and 1 Cu"}, "after": {"eV_against_the_top_on_the_structures_mesh": -0.1, "parting_C1–H2_Å": 2.56, "bonded": "C to 1 Al; H to 1 Al and 1 Cu"}}, "at_the_top": {"bonds_to_the_slab_Å": {"C1–Al(s)": [2.0], "H2–Cu(s)": [1.66], "H2–Al(s)": [2.02]}, "own_bonds_Å": {"C1–N4": 1.34, "N4–C5": 1.46, "N4–C9": 1.46}, "bader_charge_e": -0.72, "bader_charges_e": {"C1": -0.1, "N4": -1.1, "C5": 0.34, "C9": 0.33}, "work_function_eV": {"clean": 4.6, "with_it": 3.76}, "d_band_centre_of_the_bonded_atoms_when_clean_eV": -3.3, "largest_move_of_a_slab_atom_Å": 0.21, "wavenumbers_cm-1": "611i 46 54 84 137 153 166 206 255 383 447 615 701 849 880 1026 1069 1109 1124 1151 1315 1333 1379 1389 1420 1423 1434 1439 1487 2887 2904 2961 2980 2997 3026 3046", "structure_Å": "C1 0.00 0.00 1.57; H2 1.31 -0.90 0.80; H3 0.82 0.72 1.74; N4 -0.39 -0.60 2.71; C5 0.54 -0.72 3.83; H6 1.17 -1.62 3.71; H7 1.19 0.17 3.85; H8 -0.01 -0.79 4.77; C9 -1.45 -1.59 2.68; H10 -2.21 -1.30 1.95; H11 -1.05 -2.59 2.40; H12 -1.92 -1.66 3.67; Al(s) -1.01 0.36 -0.12; Al(s) 2.46 -0.24 -0.71; Cu(s) 0.55 -1.87 -0.30"}}, "run_times": ["a search for a fragment's poses with the learned potential PET-MAD (84 atoms): 445 s on 16 vCPUs (Intel Xeon).", "a search for a step's saddles with the learned potential PET-MAD (84 atoms): 959 s on 16 vCPUs (AMD EPYC).", "rev-vdW-DF2 search for a saddle and its ends in our DFT code, with the learned potential PET-MAD choosing the steps (84 atoms): 642 s on 16 vCPUs (AMD EPYC).", "rev-vdW-DF2 relaxation of a slab in our DFT code (72 atoms): 53 s on 16 vCPUs (Intel Xeon).", "rev-vdW-DF2 single point on a slab in our DFT code, with a search for lower electronic states, 3 runs (72 to 84 atoms): 18 to 295 s each on 16 vCPUs (AMD EPYC, Intel Xeon).", "r²SCAN+rVV10 single point on a slab in our DFT code, with a search for lower electronic states, 2 runs (72 to 84 atoms): 126 to 322 s each on 16 vCPUs (AMD EPYC, Intel Xeon).", "optB88-vdW single point on a slab in our DFT code, with a search for lower electronic states, 2 runs (72 to 84 atoms): 32 to 90 s each on 16 vCPUs (Intel Xeon).", "RPBE single point on a slab in our DFT code, with a search for lower electronic states, 2 runs (72 to 84 atoms): 27 to 48 s each on 16 vCPUs (AMD EPYC, Intel Xeon).", "searches for saddles and their ends with a learned potential, and not DFT (84 atoms): 19 s on one shared H100.", "rev-vdW-DF2 force constants of an adsorbate by finite differences in our DFT code, 2 runs (84 atoms): 570 to 641 s each on 16 vCPUs (AMD EPYC)."]}